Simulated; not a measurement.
{"material": "amorphous In₆₉Zn₃₁ oxide", "nominal_atomic_percent": {"In": 29.42, "O": 57.36, "Zn": 13.22}, "how_its_cells_were_made": "The learned potential PET-MAD-S 1.6 cooled 6 melts of about 102 atoms (starting temperature 2900 to 3300 K) at 68 to 210 K/ps, with its pressure corrected to DFT's, to 45% of their starting temperature, and then to 300 K in a few ps. VASP, in r²SCAN+rVV10 without spin, then relaxed each glass's atoms and volume at 0 K. Springs kept the hot anions from pairing. So fast a quench leaves more disorder than a real glass has, and the composition may really crystallise or unmix.", "cell": "Number 2 of 6. One cell's values scatter about the glass's.", "atoms_in_the_cell": {"In": 30, "O": 59, "Zn": 14}, "structure": {"method": "A learned potential's quench, last relaxed in r²SCAN+rVV10 by our DFT code.", "cubic_cell_side_angstrom": 11.048, "positions_angstrom": {"In": [[9.16, 8.12, 3.62], [7.26, 1.9, 5.93], [1.73, 4.49, 6.03], [2.0, 2.96, 3.33], [0.23, 10.98, 2.43], [5.72, 10.37, 7.32], [10.38, 2.15, 5.43], [7.78, 3.99, 9.2], [9.09, 5.41, 6.42], [3.07, 10.68, 1.61], [2.46, 2.59, 0.24], [3.74, 7.69, 0.31], [5.28, 1.84, 9.18], [1.74, 7.34, 3.55], [8.58, 9.17, 0.49], [10.83, 0.82, 10.57], [0.39, 8.94, 10.01], [5.53, 3.12, 1.14], [8.26, 0.77, 2.47], [4.87, 1.9, 3.97], [1.48, 5.56, 0.51], [8.47, 0.68, 8.64], [6.69, 7.18, 8.76], [7.58, 4.26, 3.6], [4.32, 4.86, 9.05], [4.33, 5.57, 3.22], [1.42, 10.08, 5.1], [5.92, 9.43, 2.86], [6.76, 7.36, 5.61], [6.61, 6.6, 0.74]], "O": [[3.13, 2.7, 5.1], [2.82, 6.54, 1.88], [7.27, 8.96, 4.36], [6.81, 2.29, 2.59], [0.96, 10.63, 8.97], [6.87, 8.46, 10.45], [3.0, 4.48, 10.58], [6.13, 5.28, 7.9], [8.18, 7.46, 1.84], [1.06, 2.26, 9.81], [8.22, 6.18, 4.54], [6.12, 5.03, 2.11], [9.46, 9.92, 2.41], [4.96, 6.28, 5.2], [10.84, 6.91, 2.89], [0.95, 10.35, 0.57], [4.32, 1.64, 0.12], [7.87, 5.88, 10.19], [1.86, 9.49, 3.07], [1.85, 7.36, 10.5], [4.57, 11.01, 3.07], [8.71, 3.54, 5.47], [9.31, 2.34, 9.76], [4.02, 3.4, 2.59], [10.36, 9.03, 5.22], [6.05, 3.49, 4.91], [4.05, 9.7, 0.14], [10.59, 5.04, 10.95], [10.02, 7.76, 10.93], [3.17, 8.33, 8.17], [5.04, 6.52, 10.24], [2.19, 0.15, 6.58], [2.9, 5.62, 7.45], [7.67, 10.8, 6.89], [5.62, 8.31, 7.13], [0.47, 0.73, 4.31], [4.3, 3.15, 7.75], [0.07, 7.5, 8.36], [0.67, 3.0, 7.1], [8.17, 7.14, 7.2], [9.56, 4.77, 8.32], [2.0, 1.33, 1.97], [0.37, 3.59, 4.38], [11.02, 5.87, 5.75], [9.26, 4.55, 2.4], [8.62, 0.96, 4.54], [7.01, 10.47, 1.38], [5.18, 7.68, 2.05], [10.0, 1.5, 1.47], [7.17, 2.38, 7.95], [2.01, 8.08, 5.53], [4.16, 0.35, 8.22], [5.99, 3.59, 10.24], [5.39, 0.87, 5.75], [6.54, 0.14, 9.36], [9.43, 10.41, 10.05], [10.04, 0.8, 7.05], [2.44, 5.39, 4.21], [1.18, 3.78, 1.57]], "Zn": [[3.72, 7.39, 6.54], [3.58, 1.59, 6.66], [5.22, 4.44, 6.37], [10.56, 5.19, 3.81], [2.7, 10.12, 8.28], [9.17, 10.44, 5.77], [10.82, 3.4, 8.86], [0.13, 7.7, 6.45], [9.81, 6.36, 9.5], [9.66, 6.26, 1.24], [5.85, 10.15, 10.77], [1.93, 6.92, 8.55], [0.85, 1.08, 7.7], [10.29, 3.43, 1.16]]}}, "density": {"method": "The volume that VASP's r²SCAN+rVV10 gave after the learned potential's quench.", "known_error": "It was 4% from the measured density (root mean square) in 45 oxide glasses and dense films.", "g_per_cm3": 6.53}, "thermal_conductivity": {"method": "Calculated by the harmonic theory of Allen and Feldman, in r²SCAN+rVV10 without spin, by our plane-wave PAW DFT code. That relaxed the cell's atoms again at its volume, to 0.003 eV/Å, and found its force constants by perturbation theory, at 500 eV and Γ. They were interpolated to 4×4×4 wavevectors, with the long-ranged forces of the Born charges. A mode's diffusivity sums its couplings to the others by the heat flux, and we gave that sum's delta function a Gaussian's standard deviation of 0.93 meV, which is four spacings of the lower half of the modes. The modes have Bose–Einstein statistics, and the structure is frozen at every temperature. Anharmonicity, the long free paths of sound waves, any electrons' heat and a film's interfaces are left out.", "known_error": "It usually reads low, and it failed its check on films. For about 55 bulk oxide glasses at room temperature, it gave a median 0.8 of the measured value, and 0.65 to 1.1 for eight in ten. About a quarter of those were measured as diffusivities, which we multiplied by our own heat capacities. For 19 oxide and nitride films the median was 0.8 too, but that range was 0.5 to 1.6, and it predicted the changes between one laboratory's films no better than assuming none. In–Zn and In–Ga–Zn oxides read 0.45 to 0.75, and no oxide of Hf or Zr could be checked. Other temperatures are nearly unchecked, and the cold values can be much lower still, as Si₃N₄'s was at 100 K.", "at_300_k_w_per_m_k": 0.823, "along_x_y_and_z_at_300_k_w_per_m_k": [0.783, 0.863, 0.821], "by_temperature_w_per_m_k": {"100 K": 0.474, "150 K": 0.62, "200 K": 0.716, "250 K": 0.78, "300 K": 0.823, "400 K": 0.873, "500 K": 0.9, "600 K": 0.915}}, "dielectric_response": {"method": "Perturbation theory in r²SCAN+rVV10 by our DFT code, on a shifted 2×2×2 mesh, with the ions' part from the harmonic modes at Γ. One soft mode can dominate that part in a cell.", "known_error": "These weren't themselves checked against measurements. In 356 oxide cells both constants were a median 2% above those of a method in VASP, whose static constant erred by about 25% against measured oxides. That one was 1.6 to 1.8 times too high for five of nine films with much La or Zr, and only 0.4 to 0.6 of the four highest measured constants, those of Nb₂O₅, SrTa₂O₆, LaLuO₃ and a bismuth borate.", "electronic_dielectric_constant": 4.54, "static_dielectric_constant": 17.0, "mean_born_charges_e": {"In": 3.21, "O": -2.15, "Zn": 2.16}}, "notes_on_the_results": {"remarks": ["3 of the 6 melts showed Bragg peaks at first, and ended amorphous only when cooled again, faster."]}, "run_times": ["r²SCAN+rVV10 relaxation, perturbation theory with a field and Allen–Feldman sums in our DFT code (103 atoms): 843 s on 16 vCPUs (AMD EPYC)."]}